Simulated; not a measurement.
{"fragment": "HI", "formula": "HI", "covered_by": "I*, 7 in the cell, or 6.3 a nm²", "face": "Mo(321)", "about": "Part of a network of reactions for the thermal atomic layer deposition of Mo on itself. The slab was cut from the crystal at rev-vdW-DF2's lattice (a = 3.149 Å), and is 8.2 Å thick, with its lowest 45% of atoms held. It has narrow (110) terraces, between close-packed steps. In rev-vdW-DF2's tests of this slab with Cl, CO and an adatom, a finer k-mesh than the energies' moved an energy of adsorption by up to 0.02 eV (0.9%), a wider cell (where the site was the same) by 0.010 eV (0.5%), and more held layers by 0.007 eV (0.4%), where the percentages are of those energies' mean size.", "method": "Plane-wave PAW DFT in our DFT code. rev-vdW-DF2 made the structures and vibrations, from starts that learned potentials proposed, and r²SCAN+rVV10, optB88-vdW and RPBE are single points on those structures. optB88-vdW is close kin to rev-vdW-DF2, so their agreement shows little. RPBE has no dispersion, so it binds large fragments too weakly, to the slab and to each other. A star marks what is adsorbed. Energies are electronic, with no zero-point energy unless they say so. PET-MAD ran with D3 dispersion. The slab is Mo66, with its lowest 30 atoms held, in a cell of 1.11 nm² by 27.5 Å, with a dipole correction. Its k-mesh is 2×2 shifted for structures and 3×3 for energies, which are extrapolated from a Gaussian smearing of 0.2 eV. Each energy had a search for lower electronic states. rev-vdW-DF2's also tested for a magnet, and the other methods have spin only where it found one. In a bond or a structure the slab's atoms are marked (s) and the layer's (l), and z is from the slab's highest atom under the layer alone. Atoms count as bonded within 1.22 times the sum of their covalent radii plus 0.1 Å, and hollows of different stacking aren't told apart. Wavenumbers are with the slab held still, so by the reduced mass the stretch of a bond to one of its atoms is too low, by up to about half where that atom is much the lighter. The layer is held still too, so the stretch of a heavy atom's bond to one of its light atoms can be several times too low. The layer's copies are spectators, and whatever the equation names is added to them. Every structure has that same count, which stay whole on the slab but are arranged anew, and its energy is taken against the layer alone, as its own search arranged it, which needn't be the lowest way. What is added can squeeze the spectators into the rest of a small cell, which can cost more than on a wide face at this coverage. Only a metal atom that is added, bare or in a complex, may bond to spectators, and not if one of its ligands is their like. Any other bond to one counts as another species, and so as another step. Whether such a layer would form, or last at a process's temperature, isn't tested here.", "the_layer_alone_in_rev-vdW-DF2": {"copies_by_their_bonds": {"I to 3 Mo": 3, "I to 2 Mo": 3, "I to 5 Mo": 1}}, "known_errors": ["Against 9 binding energies of H, O and small molecules on Ru, Rh and Ir, derived from measurements, the mean absolute error was 0.33 eV (29% of the mean size) in rev-vdW-DF2, 0.49 (43%) in r²SCAN+rVV10, 0.33 (29%) in optB88-vdW and 0.29 (25%) in RPBE. In rev-vdW-DF2, all of them were too strong. RPBE's error is mostly that of NH₃ and two alkanes, which it binds too weakly or not at all. In rev-vdW-DF2, 7 differences between them of over 0.2 eV (0.61 on average) were 25% off, and 100% had the right sign. So rev-vdW-DF2 missed our pass mark (0.2 eV and 25%, with differences under 50% off and 85% right in sign). Trends between faces are barely tested. No measured case had a halogen, a precursor or a large ligand, or was on Mo or a compound.", "That check is of clean faces. Among spectators only two values were checked, water's binding among O on Ru and CO's barrier to burning among O on Rh (with 0.44 of a layer, against the measured 0.5), and the mean absolute error was 0.18 eV (20% of the mean size) in rev-vdW-DF2, 0.33 (37%) in r²SCAN+rVV10, 0.18 (21%) in optB88-vdW and 0.27 (30%) in RPBE. These are too few for a pass.", "A lower arrangement may exist. A fragment that is no step's reactant has seldom had such a start.", "Of 161 random states and tops on covered faces, a search twice as long from another seed found one lower by over 0.1 eV for 29 (18%), by 1.12 eV at most, and only a higher one for 25. It found one for 1 of the 2 that had none.", "In 14 random cases with no spin in the narrower cells, VASP's r²SCAN+rVV10 gave the saddles' heights over their two ends within 0.008 eV of this program's on average (1.0% of their mean size), and 0.04 eV at worst."], "search": "The learned potential PET-MAD relaxed 68 starts, and then 32 changes to the lowest. Some were set aside, as it broke up (16 starts); it bonded to a spectator (6 starts). Another learned potential relaxed the lowest again. DFT relaxed 6 of the proposed structures. The given state is from one that was taken from the path of a step.", "reaction": "HI(g) → HI*", "its_energy_eV": {"covered": {"rev-vdW-DF2": -0.5, "r²SCAN+rVV10": -0.6, "optB88-vdW": -0.52, "RPBE": 0.22, "range": "0.82 eV, 178% of their mean size (0.10 eV without RPBE)", "signs": "differ, but only by RPBE's"}, "clean": {"rev-vdW-DF2": -0.97, "r²SCAN+rVV10": -1.07, "optB88-vdW": -0.96, "RPBE": -0.42}}, "rise_from_the_clean_face_eV": {"rev-vdW-DF2": 0.47, "r²SCAN+rVV10": 0.47, "optB88-vdW": 0.43, "RPBE": 0.64, "range": "0.21 eV, 42% of their mean size (0.04 eV without RPBE)", "signs": "agree"}, "in_rev-vdW-DF2": {"bonded": "I to 1 Mo", "bonded_on_the_clean_face": "I to 2 Mo", "bonds_to_the_slab_Å": {"I1–Mo(s)": [2.86]}, "own_bonds_Å": {"I1–H2": 1.7}, "bader_charge_e": -0.01, "bader_charges_e": {"I1": 0.01, "H2": -0.02}, "work_function_eV": {"the_layer_alone": 4.52, "with_it": 4.4}, "wavenumbers_cm-1": "41 51 84 331 413 1668", "to_the_nearest_spectators_Å": ["H2–I(l) 2.49", "I1–I(l) 3.84", "I1–I(l) 4.11"], "structure_Å": "I1 0.00 0.00 2.77; H2 -1.29 1.09 2.90; Mo(s) 0.46 0.20 -0.04; I(l) -3.01 2.84 2.46; I(l) 2.92 -2.49 2.48; I(l) -3.40 -1.73 1.26"}, "doubts": ["Some of these results are doubtful; see the notes after them."], "notes_on_the_results": {"doubts": ["In rev-vdW-DF2 1 of 6 starts of HI* didn't stay as they were. The lowest of those became H* + I*, 0.00 eV below the given state, which may be short-lived."]}, "run_times": ["a search for a fragment's layers with the learned potential PET-MAD (78 atoms): 1,413 s on 16 vCPUs (AMD EPYC).", "anneals by molecular dynamics, and relaxations with a learned potential, and not DFT (73 atoms): 92 s on one shared H100.", "relaxations with a learned potential, and not DFT, 2 runs (73 to 75 atoms): 1 to 3 s each on one shared H100.", "rev-vdW-DF2 relaxation of a slab in our DFT code, 10 runs (73 to 75 atoms): 38 to 429 s each on 16 vCPUs (AMD EPYC, Intel Xeon).", "rev-vdW-DF2 single point on a slab in our DFT code, with a search for lower electronic states, 4 runs (73 to 75 atoms): 67 to 498 s each on 16 vCPUs (AMD EPYC, Intel Xeon).", "a search for a fragment's poses with the learned potential PET-MAD (68 atoms): 79 s on 16 vCPUs (AMD EPYC).", "a search for a fragment's poses among spectators with the learned potential PET-MAD (75 atoms): 163 s on 16 vCPUs (AMD EPYC).", "r²SCAN+rVV10 single point on a slab in our DFT code, with a search for lower electronic states, 2 runs (73 to 75 atoms): 228 to 272 s each on 16 vCPUs (AMD EPYC, Intel Xeon).", "optB88-vdW single point on a slab in our DFT code, with a search for lower electronic states, 2 runs (73 to 75 atoms): 70 to 76 s each on 16 vCPUs (AMD EPYC).", "RPBE single point on a slab in our DFT code, with a search for lower electronic states, 2 runs (73 to 75 atoms): 55 to 60 s each on 16 vCPUs (AMD EPYC, Intel Xeon).", "rev-vdW-DF2 force constants of an adsorbate by finite differences in our DFT code (75 atoms): 322 s on 16 vCPUs (Intel Xeon)."]}